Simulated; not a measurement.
{"title": "AlCl₃(g) + NH₂* → NH(AlCl₂)* + HCl(g), at a surface In atom on InN(10-10)", "sort": "exchange with a surface group", "process": "epitaxy on InN from the vapour, or its doping, pretreatment or contamination", "equation": "AlCl₃(g) + NH₂* → NH(AlCl₂)* + HCl(g)", "surface": "InN(10-10): the unreconstructed m-plane. It is clean but for the reacting site. The site is two bonded surface atoms (In and N), of which the first bears NH₂ and the second H. The step takes place at the first of those two atoms. In the equation, * marks a group on the surface.", "molecules": ["aluminium trichloride"], "series": [{"series": "exchange with a surface group, as the crystal changes (reaction: AlCl₃(g) + NH₂* → NH(AlCl₂)* + HCl(g); face: (10-10); cover of the other sites: none; other atom's group: H)", "what_changes": "the crystal", "here": "InN, at a surface In atom"}, {"series": "exchange with a surface group, as the reaction changes (crystal: InN; face: (10-10); cover of the other sites: none; other atom's group: H; at a surface In atom)", "what_changes": "the reaction", "here": "AlCl₃(g) + NH₂* → NH(AlCl₂)* + HCl(g)"}], "method": {"slab": "The slab has 6 atomic layers, and was built at the bulk's r²SCAN+rVV10 lattice constants. Its lowest two layers are held, as is the underside's ending of H. The top's reconstruction and cover were chosen, and weren't tested against others. For this record DFT relaxed all but the 48 held atoms of the slab's 116 (In₄₈N₄₉H₁₉), in a periodic cell of 14.15 by 11.41 Å at 90° (1.61 nm²) that is 27.5 Å high.", "dft": "Plane-wave PAW DFT in our DFT code, with a cutoff of 510 eV (around which the plane waves fade out), a 2×2 mesh of k-points shifted from Γ by 0.5 and 0.5 of a step, Gaussian smearing of 0.02 eV and a dipole correction. Each gas is one molecule in a box, at the same cutoff. Structures were converged on r²SCAN+rVV10's own forces, to 0.03 eV/Å unless a doubt says otherwise, by our optimiser, in which a learned potential only chooses the next point. Each energy is then a single point with a search for lower electronic states, magnetic ones included. The values in HSE06-D3(BJ), rev-vdW-DF2 and RPBE are such single points on r²SCAN+rVV10's structures, and not those methods' own minima or saddles. RPBE has no dispersion term, so can put a state that dispersion binds, as it does a large adsorbed molecule, far too high.", "search": "Paths were searched with the potential PET-MAD (PET-MAD-S 1.6, learned from r²SCAN without spin), with D3(BJ) added. From 2 choices of reacting atoms it relaxed 80 poses with the bonds half made, tried to climb from 16 of them to saddles, and drove the bonds from 10 other starts, and found 9 paths, repeats included. One of the lowest paths was then tried in DFT. Each saddle has a negative curvature in DFT, and was followed down on both sides. A lower path, or another reaction altogether, may exist. Any barrier between the gas and the path's start wasn't searched for in DFT.", "zero_point_terms": "They are harmonic, from the vibrations of 9 atoms at and around the reacting bonds, with all the others held. Each is for r²SCAN+rVV10's own states, and needn't suit a method whose value is between others.", "warnings": "The optimiser's points go through the program's interface for dynamics, which can warn of a trajectory's energy whenever the search jumps to an unrelated structure. A real change of electronic state at a given structure shows against its single point, and is then listed as a doubt."}, "known_errors": ["This sort of step hasn't been checked against measurements. Where 17 of our saddles' energies from the gas were set against experiments, mostly for small molecules on silicon and metals, r²SCAN+rVV10 was off by 0.38 eV on average (70% of their mean size), and too low in 16. On the same structures the error was 0.30 eV (55%) in rev-vdW-DF2, 0.28 eV (51%) in RPBE.", "In 94 random steps of this kind, a second search with two to four times the tries found a path more than 0.1 eV lower, or one with no barrier, in 6, where barriers averaged 1.0 eV. Six slower ones hadn't ended, and neither search can find a mechanism that wasn't among its routes.", "On our structures, mostly of non-metals, VASP's single points repeated 133 of r²SCAN+rVV10's barriers to 0.008 eV on average (1% of their mean size), and 159 reaction energies to 0.012 eV (1%). A finer k-mesh moved such values by under 0.01 eV on average (under 1%), and by 0.17 eV at most.", "Energies are electronic ones, extrapolated to no smearing, with no zero-point, thermal or entropy terms and no spin–orbit coupling. They hold for this slab and coverage, and the slab's size wasn't varied for this case."], "doubts": ["Some of these results are doubtful; see the notes after them."], "reacting_bonds": {"site_and_mechanism": "the two bonds swap partners", "bonds_to_form": ["Al117–N114", "Cl118–H116"], "bonds_to_break": ["N114–H116"], "bonds_free_to_break_or_stay": ["Al117–Cl118"]}, "outcome": "Three saddles were found on the path. The path's largest rise is from intermediate 2 to the products apart.", "values": [{"quantity": "barrier, with further reactions", "definition": "The energy of saddle 3 less that of intermediate 2. It's the path's largest rise from a minimum to a later saddle. It isn't that of the equation as written, since other bonds have changed too (in intermediate 2, In9–Cl119, In10–Cl119 and N14–Al117 formed, and Al117–Cl119 parted).", "eV": {"r²SCAN+rVV10": 2.07, "HSE06-D3(BJ)": 2.07, "rev-vdW-DF2": 1.96, "RPBE": 2.0}, "agreement": "The slab's 3 methods with dispersion span 0.11 eV, or 5% of r²SCAN+rVV10's value.", "zero_point_term_to_add_eV": {"r²SCAN+rVV10": -0.17}}, {"quantity": "saddle's energy from the gas", "definition": "The energy of saddle 3 less that of the reactants apart. It's negative where the saddle lies below the gas's level.", "eV": {"r²SCAN+rVV10": -2.29, "HSE06-D3(BJ)": -2.61, "rev-vdW-DF2": -1.91, "RPBE": -0.82}, "agreement": "The slab's 3 methods with dispersion agree on the sign, and span 0.70 eV, or 31% of r²SCAN+rVV10's value. RPBE, without dispersion, has the same sign as r²SCAN+rVV10.", "zero_point_term_to_add_eV": {"r²SCAN+rVV10": -0.11}}, {"quantity": "reverse barrier, out of an earlier well, with further reactions", "definition": "The energy of saddle 1 less that of intermediate 2. It's the largest such rise on the way back from the path's end. In RPBE, another of the path's saddles or minima gives a larger value, which is the one given. Intermediate 2 comes before the step's own change is complete, and from the path's end back to it the largest rise is only 0.18 eV in r²SCAN+rVV10. It isn't that of the equation as written, since other bonds have changed too (in intermediate 2, In9–Cl119, In10–Cl119 and N14–Al117 formed, and Al117–Cl119 parted).", "eV": {"r²SCAN+rVV10": 1.93, "HSE06-D3(BJ)": 1.97, "rev-vdW-DF2": 1.74, "RPBE": 1.57}, "agreement": "The slab's 3 methods with dispersion span 0.23 eV, or 12% of r²SCAN+rVV10's value.", "zero_point_term_to_add_eV": {"r²SCAN+rVV10": -0.01}}, {"quantity": "largest rise, with further reactions", "definition": "Each method's own largest rise from one state to a later one, between the reactants and the products, among the states that it calculated. In r²SCAN+rVV10 it's from intermediate 2 to the products apart. It isn't that of the equation as written, since other bonds have changed too (in intermediate 2, In9–Cl119, In10–Cl119 and N14–Al117 formed, and Al117–Cl119 parted).", "eV": {"r²SCAN+rVV10": 2.82, "HSE06-D3(BJ)": 2.82, "rev-vdW-DF2": 2.57, "RPBE": 2.17}, "agreement": "The slab's 3 methods with dispersion span 0.25 eV, or 9% of r²SCAN+rVV10's value.", "zero_point_term_to_add_eV": {"r²SCAN+rVV10": -0.2}}, {"quantity": "adsorption energy", "definition": "The energy of the adsorbed complex less that of the reactants apart. It's negative where the gas binds, before it reacts. Only places near the reacting sites were searched.", "eV": {"r²SCAN+rVV10": -3.8, "HSE06-D3(BJ)": -4.07, "rev-vdW-DF2": -3.34, "RPBE": -2.31}, "agreement": "The slab's 3 methods with dispersion agree on the sign, and span 0.73 eV, or 19% of r²SCAN+rVV10's value. RPBE, without dispersion, has the same sign as r²SCAN+rVV10.", "zero_point_term_to_add_eV": {"r²SCAN+rVV10": 0.03}}, {"quantity": "reaction energy", "definition": "The energy of the products apart less that of the reactants apart. It's negative where the step releases energy. The surface after was relaxed from this path's end, and may not be in its lowest form.", "eV": {"r²SCAN+rVV10": -1.55, "HSE06-D3(BJ)": -1.86, "rev-vdW-DF2": -1.3, "RPBE": -0.65}, "agreement": "The slab's 3 methods with dispersion agree on the sign, and span 0.56 eV, or 36% of r²SCAN+rVV10's value. RPBE, without dispersion, has the same sign as r²SCAN+rVV10.", "zero_point_term_to_add_eV": {"r²SCAN+rVV10": -0.14}}, {"quantity": "reaction energy before anything leaves", "definition": "The energy of the path's end less that of the reactants apart.", "eV": {"r²SCAN+rVV10": -2.48, "HSE06-D3(BJ)": -2.79, "rev-vdW-DF2": -2.1, "RPBE": -1.02}, "agreement": "The slab's 3 methods with dispersion agree on the sign, and span 0.69 eV, or 28% of r²SCAN+rVV10's value. RPBE, without dispersion, has the same sign as r²SCAN+rVV10.", "zero_point_term_to_add_eV": {"r²SCAN+rVV10": -0.11}}, {"quantity": "desorption energy of what leaves", "definition": "The energy of the products apart less that of the path's end. It includes the surface's relaxation afterwards, and no barrier to it was searched for.", "eV": {"r²SCAN+rVV10": 0.93, "HSE06-D3(BJ)": 0.92, "rev-vdW-DF2": 0.8, "RPBE": 0.37}, "agreement": "The slab's 3 methods with dispersion agree on the sign, and span 0.13 eV, or 14% of r²SCAN+rVV10's value. RPBE, without dispersion, has the same sign as r²SCAN+rVV10.", "zero_point_term_to_add_eV": {"r²SCAN+rVV10": -0.03}}], "notes": ["Where two minima follow each other on the path, the saddle between them wasn't located. They can differ in conformation or in bonding.", "No rate is given, since the barrier or the vibrations that were calculated don't support one."], "states": {"about": "All of these are r²SCAN+rVV10's, unless a key names another method. An atom's number is its place in the cell, and a bonded neighbour is any atom within about 1.3 times the sum of the covalent radii, which at a saddle can be a mere contact. Energies count from the surface before the step, with any arriving gas far away. An imaginary wavenumber is from DFT's curvature along a direction that the optimiser's model gave, so its size is a lower limit. Stiff vibrations are the harmonic ones above 1300 cm⁻¹, of the atoms around the reacting bonds alone. A slab's gap and edges are those of the whole thin slab at its k-points, surface states and underside included, so they aren't the material's own. Those points omit Γ, so they can overstate even the slab's gap, and serve only to compare states. Where a molecule has no bound empty level, its LUMO is a state of its box. The dipole is the whole cell's, and is positive where its positive end is on top.", "in_order": [{"state": "the surface before the step", "is": "a minimum", "lengths_Å": {"N114–H116": 1.02}, "stiff_vibrations_per_cm": [1545, 3436, 3535], "bonded_neighbours_Å": {"N114": "H116 1.02, H115 1.02, In2 2.24, In1 2.32", "H116": "N114 1.02"}, "bader_charges_e": {"N114": -1.24, "H116": 0.36}, "gap_eV": {"r²SCAN+rVV10": 1.12, "HSE06-D3(BJ)": 1.75}, "band_edges_from_the_vacuum_eV": {"r²SCAN+rVV10": {"highest_filled": -4.95, "lowest_empty": -3.83}, "HSE06-D3(BJ)": {"highest_filled": -5.3, "lowest_empty": -3.55}}, "dipole_e_Å": 0.87}, {"state": "the arriving gas", "is": "a molecule of AlCl₃", "lengths_Å": {"Al117–Cl118": 2.07}, "bonded_neighbours_Å": {"Al117": "Cl119 2.07, Cl120 2.07, Cl118 2.07", "Cl118": "Al117 2.07"}, "bader_charges_e": {"Al117": 2.44, "Cl118": -0.81}, "homo_lumo_gap_eV": {"r²SCAN+rVV10": 6.51, "HSE06-D3(BJ)": 7.14}}, {"state": "the adsorbed complex", "is": "a minimum off the path, the lowest that was found with the gas whole, which may lie at another site", "energy_eV": -3.8, "lengths_Å": {"Al117–Cl118": 2.13, "Al117–N13": 1.83, "Cl119–In9": 2.69}, "stiff_vibrations_per_cm": [1549, 3417, 3517], "bonded_neighbours_Å": {"In9": "N29 2.10, N30 2.11, N13 2.15, Cl119 2.69", "N13": "Al117 1.83, In9 2.15, In18 2.17, In17 2.18", "Al117": "N13 1.83, Cl118 2.13, Cl120 2.17, Cl119 2.26", "Cl118": "Al117 2.13", "Cl119": "Al117 2.26, In9 2.69"}, "bader_charges_e": {"In9": 1.55, "N13": -1.83, "Al117": 2.47, "Cl118": -0.84, "Cl119": -0.78, "sum over the atoms from the gas": 0.03}, "gap_eV": {"r²SCAN+rVV10": 1.13, "HSE06-D3(BJ)": 1.76}, "dipole_e_Å": 0.31, "other_bonds_since_the_reactants": "In9–Cl119 and N13–Al117 formed"}, {"state": "the path's start", "is": "a minimum", "energy_eV": -2.92, "lengths_Å": {"Al117–N114": 1.88, "Cl118–H116": 3.42, "N114–H116": 1.02, "Al117–Cl118": 2.13}, "other_bonds_since_the_reactants": "In1–Cl119 formed, and In1–N114 parted"}, {"state": "saddle 1", "is": "a saddle", "energy_eV": -2.44, "lengths_Å": {"Al117–N114": 1.89, "Cl118–H116": 3.76, "N114–H116": 1.02, "Al117–Cl118": 2.18}, "angles_deg": {"H116–N114–Al117": 111, "Cl118–Al117–N114": 102, "N114–H116–Cl118": 49, "Al117–Cl118–H116": 38}, "imaginary_wavenumber_per_cm": 49, "stiff_vibrations_per_cm": [1570, 3086, 3497], "bonded_neighbours_Å": {"N114": "H116 1.02, H115 1.04, Al117 1.89, In2 2.20", "H116": "N114 1.02", "Al117": "N114 1.89, Cl120 2.11, Cl119 2.12, Cl118 2.18", "Cl118": "Al117 2.18"}, "bader_charges_e": {"N114": -1.51, "H116": 0.38, "Al117": 2.48, "Cl118": -0.82}, "gap_eV": {"r²SCAN+rVV10": 1.08, "HSE06-D3(BJ)": 1.73}, "dipole_e_Å": -0.15, "other_bonds_since_the_reactants": "In1–N114 parted"}, {"state": "intermediate 1", "is": "a minimum", "energy_eV": -2.75, "lengths_Å": {"Al117–N114": 1.89, "Cl118–H116": 4.2, "N114–H116": 1.02, "Al117–Cl118": 2.23}, "other_bonds_since_the_reactants": "In1–Cl118 formed, and In1–N114 parted"}, {"state": "saddle 2", "is": "a saddle", "energy_eV": -2.5, "lengths_Å": {"Al117–N114": 1.91, "Cl118–H116": 3.55, "N114–H116": 1.02, "Al117–Cl118": 2.24}, "angles_deg": {"H116–N114–Al117": 105, "Cl118–Al117–N114": 101, "N114–H116–Cl118": 63, "Al117–Cl118–H116": 42}, "imaginary_wavenumber_per_cm": 67, "stiff_vibrations_per_cm": [1535, 3409, 3486], "bonded_neighbours_Å": {"N114": "H115 1.02, H116 1.02, Al117 1.91, In2 2.22", "H116": "N114 1.02", "Al117": "N114 1.91, Cl120 2.13, Cl119 2.20, Cl118 2.24", "Cl118": "Al117 2.24, In1 2.69"}, "bader_charges_e": {"N114": -1.45, "H116": 0.39, "Al117": 2.48, "Cl118": -0.78}, "gap_eV": {"r²SCAN+rVV10": 1.11, "HSE06-D3(BJ)": 1.76}, "dipole_e_Å": 0.03, "other_bonds_since_the_reactants": "In1–Cl118 formed, and In1–N114 parted"}, {"state": "intermediate 2", "is": "a minimum", "energy_eV": -4.37, "lengths_Å": {"Al117–N114": 1.93, "Cl118–H116": 2.84, "N114–H116": 1.02, "Al117–Cl118": 2.14}, "stiff_vibrations_per_cm": [1555, 3446, 3524], "bonded_neighbours_Å": {"N114": "H116 1.02, H115 1.02, Al117 1.93, In2 2.21", "H116": "N114 1.02", "Al117": "N14 1.85, N114 1.93, Cl118 2.14, Cl120 2.15", "Cl118": "Al117 2.14"}, "bader_charges_e": {"N114": -1.44, "H116": 0.4, "Al117": 2.49, "Cl118": -0.84}, "gap_eV": {"r²SCAN+rVV10": 0.98, "HSE06-D3(BJ)": 1.64}, "dipole_e_Å": 0.11, "other_bonds_since_the_reactants": "In9–Cl119, In10–Cl119 and N14–Al117 formed, and In1–N114 and Al117–Cl119 parted"}, {"state": "intermediate 3", "is": "a minimum", "energy_eV": -4.1, "lengths_Å": {"Al117–N114": 1.9, "Cl118–H116": 2.8, "N114–H116": 1.02, "Al117–Cl118": 3.82}, "other_bonds_since_the_reactants": "In1–Cl118, In2–Cl118, In10–Cl120 and N14–Al117 formed, and In1–N114 parted"}, {"state": "saddle 3", "is": "a saddle", "energy_eV": -2.29, "lengths_Å": {"Al117–N114": 1.8, "Cl118–H116": 1.32, "N114–H116": 2.43, "Al117–Cl118": 4.12}, "angles_deg": {"H116–N114–Al117": 82, "Cl118–Al117–N114": 57, "N114–H116–Cl118": 136, "Al117–Cl118–H116": 6}, "imaginary_wavenumber_per_cm": 432, "stiff_vibrations_per_cm": [2462, 3551], "bonded_neighbours_Å": {"N114": "H115 1.01, Al117 1.80, In2 2.10", "H116": "Cl118 1.32", "Al117": "N114 1.80, N14 1.84, Cl119 2.17, Cl120 2.37", "Cl118": "H116 1.32, In1 2.73"}, "bader_charges_e": {"N114": -1.7, "H116": 0.38, "Al117": 2.48, "Cl118": -0.37}, "gap_eV": {"r²SCAN+rVV10": 1.22, "HSE06-D3(BJ)": 1.87}, "dipole_e_Å": 0.29, "other_bonds_since_the_reactants": "In1–Cl118, In10–Cl120 and N14–Al117 formed, and In1–N114 parted"}, {"state": "the path's end", "is": "a minimum", "energy_eV": -2.48, "lengths_Å": {"Al117–N114": 1.79, "Cl118–H116": 1.39, "N114–H116": 3.4, "Al117–Cl118": 4.26}, "stiff_vibrations_per_cm": [1712, 3546], "bonded_neighbours_Å": {"N114": "H115 1.01, Al117 1.79, In2 2.10", "H116": "Cl118 1.39", "Al117": "N114 1.79, N14 1.84, Cl119 2.22, Cl120 2.34", "Cl118": "H116 1.39, In1 2.66"}, "bader_charges_e": {"N114": -1.71, "H116": 0.42, "Al117": 2.48, "Cl118": -0.46}, "gap_eV": {"r²SCAN+rVV10": 1.22, "HSE06-D3(BJ)": 1.87}, "dipole_e_Å": 0.33, "other_bonds_since_the_reactants": "In1–Cl118, In10–Cl120 and N14–Al117 formed, and In1–N114 parted"}, {"state": "the surface after the step", "is": "a minimum", "lengths_Å": {"Al117–N114": 1.8}, "stiff_vibrations_per_cm": [3538], "bonded_neighbours_Å": {"N114": "H115 1.01, Al117 1.80, In2 2.09", "Al117": "N114 1.80, N14 1.85, Cl119 2.14, Cl120 2.44"}, "bader_charges_e": {"N114": -1.7, "Al117": 2.47}, "gap_eV": {"r²SCAN+rVV10": 1.19, "HSE06-D3(BJ)": 1.83}, "band_edges_from_the_vacuum_eV": {"r²SCAN+rVV10": {"highest_filled": -5.79, "lowest_empty": -4.6}, "HSE06-D3(BJ)": {"highest_filled": -6.19, "lowest_empty": -4.36}}, "dipole_e_Å": 0.14, "other_bonds_since_the_reactants": "In10–Cl120 and N14–Al117 formed, and In1–N114 parted"}, {"state": "the leaving gas", "is": "a molecule of HCl", "lengths_Å": {"Cl118–H116": 1.28}, "stiff_vibrations_per_cm": [2973], "bonded_neighbours_Å": {"H116": "Cl118 1.28", "Cl118": "H116 1.28"}, "bader_charges_e": {"H116": 0.29, "Cl118": -0.29}, "homo_lumo_gap_eV": {"r²SCAN+rVV10": 7.77, "HSE06-D3(BJ)": 8.29}}]}, "structures": {"about": "Positions in Å of the reacting groups and the atoms that hold them, with the vacuum along +z. The slab is periodic in its plane, so two bonded atoms may be printed a cell apart. The minima and saddles are r²SCAN+rVV10's.", "the path's start": "In1 1.78 2.96 14.71; In2 5.30 2.80 14.77; In10 5.30 -2.65 14.53; N14 5.30 -0.63 14.83; N114 5.24 1.76 16.71; H115 5.17 0.78 16.40; H116 6.17 1.83 17.14; Al117 3.96 2.37 17.96; Cl118 4.19 4.49 17.99; Cl119 1.99 1.87 17.08; Cl120 4.13 1.39 19.80", "saddle 1": "In1 1.81 3.01 14.72; In2 5.31 2.78 14.84; In10 5.30 -2.66 14.53; N14 5.32 -0.65 14.81; N114 5.48 1.64 16.70; H115 5.46 0.67 16.32; H116 6.39 1.76 17.13; Al117 4.09 1.93 17.95; Cl118 3.27 3.84 17.29; Cl119 2.54 0.55 17.52; Cl120 4.88 2.01 19.90", "saddle 2": "In1 1.80 2.92 14.71; In2 5.31 2.71 14.79; In10 5.26 -2.59 14.63; N14 5.31 -0.54 14.74; N114 5.54 1.58 16.69; H115 6.35 1.00 16.48; H116 5.81 2.18 17.47; Al117 4.19 0.42 17.40; Cl118 2.34 1.61 17.00; Cl119 3.91 -1.76 17.26; Cl120 4.50 0.69 19.49", "saddle 3": "In1 1.79 2.96 14.66; In2 5.33 2.70 14.94; In10 5.36 -2.77 14.64; N14 5.25 -0.67 14.70; N114 5.42 1.49 16.66; H115 5.49 1.98 17.54; H116 3.04 1.34 17.14; Al117 5.24 -0.29 16.50; Cl118 2.04 2.19 17.27; Cl119 3.54 -0.99 17.64; Cl120 6.54 -2.21 17.02", "the path's end": "In1 1.79 2.94 14.69; In2 5.35 2.71 14.93; In10 5.35 -2.75 14.65; N14 5.25 -0.65 14.71; N114 5.73 1.54 16.63; H115 5.68 2.03 17.51; H116 2.45 0.86 17.24; Al117 5.29 -0.19 16.49; Cl118 1.74 2.05 17.20; Cl119 3.45 -0.64 17.65; Cl120 6.32 -2.19 17.12"}, "notes_on_the_results": {"doubts": ["As relaxed, the surface differs from the surface as it was built and described: it has gained 1 In–N bond.", "The path's start lies 0.88 eV above the adsorbed complex. No path up to it was converged, so a higher saddle may lie there. Or a much easier way may start from that complex.", "By intermediate 2, In9–Cl119, In10–Cl119 and N14–Al117 formed, and Al117–Cl119 parted too. The equation doesn't show that, and the energies include it.", "The barrier counts from intermediate 2, in which a bond has already changed, and which lies 0.56 eV below the whole adsorbed gas."]}, "run_times": ["relaxations with the learned potential PET-MAD and D3(BJ) (116 atoms): 141 s on 8 vCPUs (AMD EPYC).", "search for the step's paths with the learned potential PET-MAD and D3(BJ) (120 atoms): 1,887 s on 16 vCPUs (AMD EPYC).", "r²SCAN+rVV10 relaxation in our DFT code, with the learned potential PET-MAD choosing the steps, 4 runs (116 to 120 atoms): 82 to 250 s each on 16 vCPUs (AMD EPYC, Intel Xeon).", "r²SCAN+rVV10 single point in our DFT code, with a search for lower electronic states, 12 runs (116 to 120 atoms): 135 to 517 s each on 16 vCPUs (AMD EPYC, AMD EPYC 9755, Intel Xeon).", "r²SCAN+rVV10 relaxation of a molecule in our DFT code, with the learned potential PET-MAD choosing the steps, 2 runs (2 to 4 atoms): 12 to 15 s each on 8 vCPUs (AMD EPYC).", "r²SCAN+rVV10 single point of a molecule in our DFT code, with a search for lower electronic states, 2 runs (2 to 4 atoms): 15 to 17 s each on 8 vCPUs (AMD EPYC).", "r²SCAN+rVV10 search for saddles and their ends in our DFT code, with the learned potential PET-MAD choosing the steps (120 atoms): 31,824 s on 16 vCPUs (Intel Xeon).", "rev-vdW-DF2 single point of a molecule in our DFT code, with a search for lower electronic states, 2 runs (2 to 4 atoms): 11 to 14 s each on 8 vCPUs (AMD EPYC, AMD EPYC 9755).", "RPBE single point of a molecule in our DFT code, with a search for lower electronic states, 2 runs (2 to 4 atoms): 5 s each on 8 vCPUs (AMD EPYC, AMD EPYC 9755).", "HSE06-D3(BJ) single point of a molecule in our DFT code, with a search for lower electronic states, 2 runs (2 to 4 atoms): 12 to 14 s each on 8 vCPUs (AMD EPYC, AMD EPYC 9755).", "rev-vdW-DF2 single point in our DFT code, with a search for lower electronic states (116 atoms): 575 s on 16 vCPUs (Intel Xeon).", "RPBE single point in our DFT code, with a search for lower electronic states (116 atoms): 311 s on 16 vCPUs (Intel Xeon).", "HSE06-D3(BJ) single point in our DFT code, with a search for lower electronic states (116 atoms): 1,362 s on 16 vCPUs (Intel Xeon).", "rev-vdW-DF2 single points on 7 structures in our DFT code, with a search for lower electronic states (120 atoms): 1,687 s on 16 vCPUs (AMD EPYC).", "RPBE single points on 7 structures in our DFT code, with a search for lower electronic states (120 atoms): 871 s on 16 vCPUs (AMD EPYC).", "HSE06-D3(BJ) single points on 7 structures in our DFT code, with a search for lower electronic states (120 atoms): 189 s on one H100.", "r²SCAN+rVV10 force constants by finite differences in our DFT code, 8 runs (116 to 120 atoms): 833 to 3,132 s each on 16 vCPUs (AMD EPYC, Intel Xeon).", "r²SCAN+rVV10 force constants by finite differences in our DFT code, 2 runs (2 to 4 atoms): 38 to 72 s each on 8 vCPUs (AMD EPYC, AMD EPYC 9755)."]}